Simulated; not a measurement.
{"formula": "ErSi", "space_group": "Cmcm", "property": "relaxed structure and ground state", "method": {"name": "vdW-DF3-opt2", "program": "VASP 6.6.1", "in_general": "The crystal is relaxed with density functional theory in VASP, a plane-wave PAW code, using vdW-DF3-opt2, a nonlocal van der Waals functional, with spin. DFT starts from a learned potential's guess (PET-MAD or PET-OMat) where that lies near the starting structure, and from the starting structure too where the guess goes far. A few collinear magnetic orders are tried wherever a moment survives, and the relaxation keeps the starting symmetry unless such an order lowers it. All this is at 0 K, for perfectly ordered crystals, without zero-point energy, spin–orbit coupling or a Hubbard U. VASP gives the energies, forces and stresses, and our own optimiser moves the atoms and the cell, with the stress corrected for the finite cutoff.", "caveats": ["Holding 4f in the core can leave false steps in formation energy against La and Lu, which keep it in the valence. We haven't measured them in vdW-DF3-opt2. A frozen 4f shell overstates the lanthanides' contraction. In our r²SCAN tests against measured cells, insulators' volumes were typically 2% too large with Pr or Nd and 1 to 2% too small with Dy to Tm, against 0.5% too large with Y, La or Lu.", "Our PAW files hold the 4f electrons of Er in the core, as those of a trivalent ion, so its 4f moments and levels are left out unless a method treats that shell by name."]}, "notes": ["Er is calculated as trivalent, with its 4f electrons held in the core, so their moment and levels are left out.", "Holding 4f in the core can leave false steps in formation energy against La and Lu, which keep it in the valence. We haven't measured them in vdW-DF3-opt2. A frozen 4f shell overstates the lanthanides' contraction. In our r²SCAN tests against measured cells, insulators' volumes were typically 2% too large with Pr or Nd and 1 to 2% too small with Dy to Tm, against 0.5% too large with Y, La or Lu."], "structure": {"cell": {"a": 4.201, "b": 10.368, "c": 3.783}, "sites": [["Er", "4c", 0, 0.1406, 0.25], ["Si", "4c", 0, 0.4219, 0.25]], "relaxed_in": "vdW-DF3-opt2", "starting_structure": "a measured one from the Crystallography Open Database", "before_relaxation": {"space_group": "Cmcm", "cell": {"a": 4.195, "b": 10.353, "c": 3.779}, "sites": [["Er", "4c", 0, 0.142, 0.25], ["Si", "4c", 0, 0.413, 0.25]]}}, "values": {"volume_Å3_per_atom": 20.6, "density_g_per_cm3": 7.87, "formation_energy_eV_per_atom": -0.852, "band_gap_eV": 0.0, "magnetic_order_without_4f_moments": "none"}, "measured": ["Measured at an unlisted temperature: a = 4.195 Å, b = 10.353 Å and c = 3.779 Å (Thuéry et al., Journal of Magnetism and Magnetic Materials 109, 197, 1992; COD 1528129). The relaxed volume is 0.4% larger. In the measured cell, the relaxed fractional coordinates put every atom within 0.10 Å of its measured place."], "notes_on_the_results": {"notes": ["Relaxed ErSi: space group Cmcm, 4 atoms in the primitive cell, 20.60 Å³ per atom, 7.87 g/cm³", "Neighbours: Er has 7 Si (4 at 2.90, 1 at 2.92 and 2 at 3.09 Å) and 6 Er (2 at 3.48 and 4 at 3.62 Å). Si has 2 Si at 2.49 Å (99° apart) and 7 Er (4 at 2.90, 1 at 2.92 and 2 at 3.09 Å).", "Formation energy: −0.852 eV per atom, from hcp Er (space group P6_3/mmc) and Si (space group Fd-3m).", "Magnetism: no moments. No lower state came from starting with parallel spins. Er's 4f moment is left out, since its 4f electrons are held in the core.", "Band gap (vdW-DF3-opt2): none, so it is a metal. The density of states at the Fermi level, averaged over about 0.1 eV, is 0.49 per eV per atom."]}, "run_times": {"this_calculation": ["VASP, vdW-DF3-opt2 single point, 3 runs (4 atoms, light settings): from 21 s (75 k-points, spin-polarised) to 35 s (270 k-points, spin-polarised) on 16 vCPUs (AMD EPYC), summing to 81 s.", "The learned potential PET-OMat, finite-difference Hessian to precondition DFT's relaxation, 2 runs (4 atoms): 10 to 11 s each on 4 vCPUs (AMD EPYC).", "VASP, vdW-DF3-opt2 relaxation, 2 runs (4 atoms, 3 steps): 47 s (216 k-points) and 2.2 min (1,408 k-points) on 16 vCPUs (AMD EPYC).", "VASP, vdW-DF3-opt2 single point with band energies (4 atoms, 576 k-points, bands at 220 k-points): 39 s on 16 vCPUs (AMD EPYC).", "Together these used 81 vCPU-minutes."]}}